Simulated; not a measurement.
{"formula": "NiMnSe4", "space_group": "P2/m", "property": "magnetic moments under pressure", "method": {"name": "r²SCAN+rVV10, from cells of slightly less and more volume with the shape and atoms relaxed, at 0 K", "program": "dft", "known_error": "In our tests of r²SCAN on three strongly magnetic metals, the net moment's fall with pressure was within 12% of the measured one in two of them, but three times too small in YFe₂, and in 29 crystals whose d ln m/d ln V was 1 or more, another meta-GGA found no magnetic order in half, and typically differed by a factor of two in the rest."}, "notes": ["Its molecules, chains or layers are only weakly bound to one another, so the modulus, and any slope per GPa, is rough.", "The remaining notes are on the crystal's structure and ground state.", "Without a U, r²SCAN+rVV10 can turn an insulating sulfide or selenide with moments into a metal, as r²SCAN did GaV₄S₈ in our tests, though most such metals had no gap in HSE06 either.", "r²SCAN+rVV10 can give a metal moments that are too large, or that the real one lacks, and can choose the wrong order."], "caution": "The crystal's structure or ground state is in some doubt; see the notes after the results.", "structure": {"cell": {"a": 5.348, "b": 3.559, "c": 6.16, "beta": 90.33}, "sites": [["Ni", "1a", 0, 0, 0], ["Mn", "1f", 0, 0.5, 0.5], ["Se", "2m", 0.2529, 0, 0.328], ["Se", "2n", 0.2374, 0.5, 0.8439]], "relaxed_in": "r²SCAN+rVV10", "starting_structure": "a calculated one from the Alexandria database"}, "values": {"log_moment_slope_with_log_volume": 0.22, "hydrostatic_bulk_modulus_GPa": 38.2}, "ground_state": {"method": "r²SCAN+rVV10", "program": "dft", "energy_above_hull_meV_per_atom": 35, "magnetic_order": "ferromagnetic", "kind_of_order_is_decided_in_this_method": false}, "notes_on_the_results": {"notes": ["With 2% less and more volume (steps of 0.02 in ln V), and the shape and atoms relaxed, in the same magnetic order, the pressure changes by +0.82 and −0.70 GPa, which is a bulk modulus of 38.2 GPa. Each 1% of volume changes a by 0.84%, b by 0.09% and c by 0.07%, and the angles too.", "The integral of the spin density's size, which is 0.72 μB per atom, changes by −0.52% when squeezed and by +0.34% when stretched, so d ln m/d ln V is 0.22. The net moment changes by +0.029 and −0.007 μB per formula unit.", "The remaining notes are on the crystal's structure and ground state.", "The magnetic order is undecided, since the lowest states are too close to rank with confidence."]}, "run_times": {"this_property": ["r²SCAN+rVV10 relaxation in a fixed cell, 7 runs (6 atoms, 720 k-points, spin-polarised): from 19 s (1 step) to 38 s (3 steps) on 16 vCPUs (AMD EPYC), summing to 3.5 min."]}}